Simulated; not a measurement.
{"material": "amorphous Hf₆₃Si₃₇ oxide", "nominal_atomic_percent": {"Hf": 21.0, "O": 66.67, "Si": 12.33}, "how_its_cells_were_made": "The learned potential PET-MAD-S 1.6 cooled 6 melts of about 100 atoms (starting temperature 4000 to 4500 K) at 87 to 99 K/ps, with its pressure corrected to DFT's, to 45% of their starting temperature, and then to 300 K in a few ps. VASP, in r²SCAN+rVV10 without spin, then relaxed each glass's atoms and volume at 0 K. Springs kept the hot anions from pairing. So fast a quench leaves more disorder than a real glass has, and the composition may really crystallise or unmix.", "cell": "Number 3 of 6. One cell's values scatter about the glass's.", "atoms_in_the_cell": {"Hf": 21, "O": 66, "Si": 12}, "structure": {"method": "A learned potential's quench, last relaxed in r²SCAN+rVV10 by our DFT code.", "cubic_cell_side_angstrom": 11.144, "positions_angstrom": {"Hf": [[9.14, 5.93, 1.9], [7.21, 0.38, 8.96], [1.25, 1.6, 10.56], [6.05, 1.28, 2.75], [4.8, 8.39, 8.39], [1.03, 2.08, 2.39], [10.47, 1.97, 7.06], [0.63, 4.57, 8.44], [4.83, 9.51, 4.77], [6.02, 6.25, 1.35], [3.56, 1.39, 4.64], [4.26, 0.65, 8.02], [1.44, 10.25, 7.98], [2.77, 4.48, 0.74], [8.28, 9.09, 2.79], [3.7, 4.64, 3.86], [7.59, 8.73, 6.08], [8.8, 2.9, 3.9], [8.71, 5.6, 6.91], [3.89, 4.85, 8.89], [8.98, 0.69, 1.39]], "O": [[5.28, 5.31, 4.87], [2.42, 4.77, 7.4], [7.61, 10.73, 6.58], [10.07, 6.6, 5.85], [4.76, 2.64, 3.64], [3.18, 8.69, 4.24], [3.04, 3.38, 5.32], [0.7, 8.12, 4.82], [7.6, 5.4, 0.3], [9.69, 10.07, 1.85], [7.8, 2.23, 2.31], [6.67, 9.07, 4.17], [4.77, 7.8, 1.22], [7.86, 4.32, 5.3], [4.49, 5.02, 1.99], [1.3, 8.12, 2.37], [2.31, 3.72, 2.6], [8.34, 7.73, 7.68], [5.58, 10.33, 8.54], [1.11, 2.86, 7.17], [4.62, 11.1, 3.5], [8.97, 1.53, 8.43], [11.02, 6.34, 8.88], [10.42, 1.11, 10.93], [4.5, 6.45, 8.02], [0.22, 0.22, 7.04], [3.76, 3.17, 10.69], [7.11, 5.54, 3.02], [1.15, 3.23, 0.53], [3.49, 8.33, 9.99], [7.29, 10.82, 2.17], [7.64, 7.59, 1.65], [4.48, 5.88, 10.74], [2.4, 6.61, 0.71], [10.22, 1.77, 2.61], [9.24, 7.71, 10.12], [8.06, 1.2, 10.67], [2.45, 6.22, 3.9], [10.99, 6.1, 1.15], [8.92, 3.55, 10.37], [5.59, 8.61, 6.45], [6.18, 3.69, 10.08], [2.34, 0.5, 9.18], [8.19, 9.87, 9.25], [7.75, 5.22, 8.67], [0.54, 8.16, 10.92], [7.42, 6.71, 5.5], [3.3, 9.79, 7.44], [1.61, 0.74, 1.09], [6.46, 7.89, 9.53], [0.13, 8.94, 8.59], [9.24, 9.01, 4.86], [5.48, 1.98, 1.05], [1.84, 1.13, 3.88], [9.86, 2.05, 5.27], [6.32, 1.61, 7.43], [10.04, 4.18, 7.3], [5.32, 1.23, 9.74], [2.09, 4.87, 9.88], [2.93, 1.32, 6.58], [3.93, 2.94, 8.01], [7.09, 1.49, 4.7], [9.62, 4.45, 3.02], [11.02, 2.69, 9.27], [5.07, 0.16, 5.91], [9.71, 7.32, 3.24]], "Si": [[6.85, 5.46, 4.63], [0.91, 7.29, 1.06], [1.94, 7.74, 3.83], [7.63, 4.48, 10.08], [10.8, 7.77, 9.6], [7.99, 8.27, 9.23], [3.78, 7.33, 0.04], [9.46, 2.06, 9.93], [6.64, 0.79, 6.07], [2.7, 3.08, 6.88], [10.28, 7.71, 4.73], [5.25, 2.49, 10.73]]}}, "density": {"method": "The volume that VASP's r²SCAN+rVV10 gave after the learned potential's quench.", "known_error": "It was 4% from the measured density (root mean square) in 45 oxide glasses and dense films.", "g_per_cm3": 6.17}, "thermal_conductivity": {"method": "Calculated by the harmonic theory of Allen and Feldman, in r²SCAN+rVV10 without spin, by our plane-wave PAW DFT code. That relaxed the cell's atoms again at its volume, to 0.003 eV/Å, and found its force constants by perturbation theory, at 500 eV and Γ. They were interpolated to 4×4×4 wavevectors, with the long-ranged forces of the Born charges. A mode's diffusivity sums its couplings to the others by the heat flux, and we gave that sum's delta function a Gaussian's standard deviation of 1.3 meV, which is four spacings of the lower half of the modes. The modes have Bose–Einstein statistics, and the structure is frozen at every temperature. Anharmonicity, the long free paths of sound waves, any electrons' heat and a film's interfaces are left out.", "known_error": "It usually reads low, and it failed its check on films. For about 55 bulk oxide glasses at room temperature, it gave a median 0.8 of the measured value, and 0.65 to 1.1 for eight in ten. About a quarter of those were measured as diffusivities, which we multiplied by our own heat capacities. For 19 oxide and nitride films the median was 0.8 too, but that range was 0.5 to 1.6, and it predicted the changes between one laboratory's films no better than assuming none. In–Zn and In–Ga–Zn oxides read 0.45 to 0.75, and no oxide of Hf or Zr could be checked. Other temperatures are nearly unchecked, and the cold values can be much lower still, as Si₃N₄'s was at 100 K.", "at_300_k_w_per_m_k": 0.561, "along_x_y_and_z_at_300_k_w_per_m_k": [0.592, 0.538, 0.553], "by_temperature_w_per_m_k": {"100 K": 0.304, "150 K": 0.398, "200 K": 0.468, "250 K": 0.521, "300 K": 0.561, "400 K": 0.615, "500 K": 0.648, "600 K": 0.669}}, "dielectric_response": {"method": "Perturbation theory in r²SCAN+rVV10 by our DFT code, on a shifted 2×2×2 mesh, with the ions' part from the harmonic modes at Γ. One soft mode can dominate that part in a cell.", "known_error": "These weren't themselves checked against measurements. In 356 oxide cells both constants were a median 2% above those of a method in VASP, whose static constant erred by about 25% against measured oxides. That one was 1.6 to 1.8 times too high for five of nine films with much La or Zr, and only 0.4 to 0.6 of the four highest measured constants, those of Nb₂O₅, SrTa₂O₆, LaLuO₃ and a bismuth borate.", "electronic_dielectric_constant": 3.25, "static_dielectric_constant": 9.75, "mean_born_charges_e": {"Hf": 4.61, "O": -2.1, "Si": 3.47}}, "run_times": ["r²SCAN+rVV10 relaxation, perturbation theory with a field and Allen–Feldman sums in our DFT code (99 atoms): 730 s on 16 vCPUs (AMD EPYC)."]}